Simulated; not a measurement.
{"formula": "Ta6Ni16Si7", "space_group": "Fm-3m", "property": "plasma frequency and Fermi velocity", "method": {"name": "r²SCAN", "program": "The DFT code and BoltzTraP2 26.3.1", "known_error": "In our tests on 28 metals, its plasma frequencies missed the measured ones by 13% in the median and were mostly too high, most of all in the magnets Fe and FeSn, at 1.7 and 2.6 times the measured."}, "notes": ["BoltzTraP2 interpolated the bands from 165 irreducible k-points. The sums over the Fermi surface are at 300 K, without spin–orbit coupling. The plasma frequency is Drude's, unscreened. All electrons are taken to have one mean free path λ, which isn't calculated. Correlations that make electrons heavier are left out."], "structure": {"cell": {"a": 11.142}, "sites": [["Ta", "24e", 0.2962, 0, 0], ["Ni", "32f", 0.1167, 0.1167, 0.1167], ["Ni", "32f", 0.3325, 0.3325, 0.3325], ["Si", "4a", 0, 0, 0], ["Si", "24d", 0, 0.25, 0.25]], "relaxed_in": "r²SCAN", "starting_structure": "a calculated one from the Materials Project"}, "values": {"plasma_frequency_eV": 1.78, "rms_fermi_velocity_1e5_m_per_s": 1.66, "resistivity_times_mean_free_path_1e-16_ohm_m2": 30.1}, "ground_state": {"method": "r²SCAN", "program": "dft", "energy_above_hull_meV_per_atom": 0, "magnetic_order": "none"}, "notes_on_the_results": {"notes": ["On their own k-mesh, these sums have 0.52 states per eV and atom at the Fermi level."]}, "run_times": {"this_property": ["r²SCAN single point with band energies, 7 runs (29 atoms, 5×5×5 k-mesh): from 13 s (bands at 16 k-points) to 73 s (bands at 320 k-points) on 16 vCPUs (AMD EPYC), summing to 5.0 min.", "BoltzTraP2, band interpolation and Boltzmann transport, 4 runs (29 atoms, 11 bands): from 4 s (16 irreducible k-points) to 5 s (165 irreducible k-points) on 4 vCPUs (Intel Xeon), summing to 17 s.", "Together these used 82 vCPU-minutes."]}}